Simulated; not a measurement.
{"formula": "ZrSe3", "space_group": "Cmcm", "property": "Seebeck coefficient against doping and temperature", "of": {"carriers": "holes"}, "method": {"name": "Boltzmann equation at a constant relaxation time, on r²SCAN's bands with spin–orbit coupling and without rVV10", "program": "The DFT code and BoltzTraP2 26.3.1", "known_error": "In our tests on 18 doped crystals with gaps under 1 eV in r²SCAN, it missed 76 measured coefficients by 24 μV/K in the median, and nine in ten by under 100. Our checks add no k-points between the lines that a note describes, so a value can occasionally be off by several times what they show, above all where many bands cross near an edge, as in a supercell."}, "notes": ["The undoped values hang on the gap, and the coefficient above all on the assumption that electrons and holes have the same relaxation time. At 300 K they hold only for a perfect crystal, since a real one's defects can outnumber so few carriers.", "Each mass is that of one parabolic band with as many holes and the same conductivity or Seebeck coefficient. Those are of the holes alone, and count the undoped crystal's own among them.", "While one sign of carrier conducts, the coefficient depends on how the relaxation time changes with energy, and not on its length. The second set of values has scattering in proportion to the density of states, which in doped crystals missed measurements by more, nearly always falling short, and sometimes had the wrong sign.", "The highest power factor is sought among the dopings of 10¹⁷ to 10²¹ per cm³ that give the coefficient the carriers' own sign, and leave the Fermi level within 0.5 eV of the gap.", "Doping only moves the Fermi level in the static crystal's bands, which is crude at 10²¹ per cm³. Phonon drag and polarons are left out, and whether the crystal can be so doped or so heated isn't calculated."], "caution": "Some of these results are doubtful; see the notes after them.", "values": {"net_doping_per_cm3": [1e+18, 1e+19, 1e+20, 1e+21], "seebeck_coefficient_microvolt_per_K": {"300 K": [543, 346, 156, 49], "600 K": [43, 407, 235, 90], "900 K": [-202, -12, 272, 124]}, "seebeck_coefficient_with_scattering_by_density_of_states_microvolt_per_K": {"300 K": [490, 296, 124, 20], "600 K": [1, 360, 189, 44], "900 K": [-217, -57, 216, 71]}, "seebeck_coefficient_by_axis_microvolt_per_K": {"a": {"300 K": [509, 313, 132, 58], "600 K": [-476, 295, 224, 93], "900 K": [-446, -403, 175, 123]}, "b": {"300 K": [552, 354, 160, 45], "600 K": [208, 414, 231, 89], "900 K": [66, 220, 281, 128]}, "c": {"300 K": [551, 353, 160, 48], "600 K": [568, 430, 237, 89], "900 K": [432, 427, 290, 124]}}, "conductivity_over_relaxation_time_1e18_per_ohm_m_s": {"300 K": [0.039, 0.38, 3.6, 24], "600 K": [0.082, 0.32, 3.0, 24], "900 K": [0.83, 0.77, 2.7, 22]}, "conductivity_over_relaxation_time_by_axis_1e18_per_ohm_m_s": {"a": {"300 K": [0.021, 0.21, 1.6, 10], "600 K": [0.12, 0.16, 1.3, 10], "900 K": [1.8, 1.2, 1.3, 9.4]}, "b": {"300 K": [0.0048, 0.048, 0.47, 2.9], "600 K": [0.0089, 0.041, 0.39, 2.8], "900 K": [0.061, 0.07, 0.34, 2.8]}, "c": {"300 K": [0.09, 0.9, 8.6, 59], "600 K": [0.12, 0.77, 7.4, 58], "900 K": [0.66, 1.0, 6.6, 55]}}, "undoped_seebeck_coefficient_microvolt_per_K": {"300 K": -342, "600 K": -253, "900 K": -220}, "undoped_seebeck_coefficient_with_scattering_by_density_of_states_microvolt_per_K": {"300 K": -391, "600 K": -266, "900 K": -231}, "undoped_seebeck_coefficient_by_axis_microvolt_per_K": {"a": {"300 K": -893, "600 K": -569, "900 K": -448}, "b": {"300 K": -456, "600 K": -62, "900 K": 45}, "c": {"300 K": 948, "600 K": 564, "900 K": 430}}, "undoped_conductivity_over_relaxation_time_1e18_per_ohm_m_s": {"300 K": 0.00019, "600 K": 0.088, "900 K": 0.85}, "undoped_conductivity_over_relaxation_time_by_axis_1e18_per_ohm_m_s": {"a": {"300 K": 0.00039, "600 K": 0.19, "900 K": 1.9}, "b": {"300 K": 3.2e-05, "600 K": 0.0085, "900 K": 0.061}, "c": {"300 K": 0.00017, "600 K": 0.07, "900 K": 0.63}}, "undoped_carriers_of_each_sign_per_cm3": {"300 K": 1700000000000000.0, "600 K": 8.5e+17, "900 K": 8.8e+18}, "fermi_level_below_the_valence_band_top_eV": {"300 K": [-0.1, -0.04, 0.04, 0.22], "600 K": [-0.23, -0.14, -0.01, 0.2], "900 K": [-0.26, -0.22, -0.07, 0.18]}, "conductivity_mass_in_electron_masses": {"300 K": [0.73, 0.73, 0.79, 1.2], "600 K": [0.89, 0.89, 0.93, 1.2], "900 K": [1.0, 1.0, 1.1, 1.3]}, "seebeck_mass_in_electron_masses": {"300 K": [1.5, 1.5, 1.4, 1.7], "600 K": [1.4, 1.4, 1.4, 1.6], "900 K": [1.4, 1.4, 1.5, 1.6]}, "highest_power_factor_over_relaxation_time_1e10_W_per_m_K2_s": {"300 K": 8.7, "600 K": 20, "900 K": 35}, "doping_at_that_power_factor_per_cm3": {"300 K": 8e+19, "600 K": 4e+20, "900 K": 8e+20}, "seebeck_coefficient_at_that_power_factor_microvolt_per_K": {"300 K": 171, "600 K": 142, "900 K": 140}, "gap_of_these_bands_eV": 0.52}, "structure": {"cell": {"a": 5.436, "b": 19.131, "c": 3.763}, "sites": [["Zr", "4c", 0, 0.173, 0.25], ["Se", "4c", 0, 0.7232, 0.25], ["Se", "8g", 0.2162, 0.9121, 0.25]], "relaxed_in": "r²SCAN+rVV10", "starting_structure": "a calculated one from the Alexandria database"}, "ground_state": {"method": "r²SCAN+rVV10", "program": "dft", "energy_above_hull_meV_per_atom": 6, "magnetic_order": "none"}, "notes_on_the_results": {"notes": ["The undoped crystal's own electrons and holes change the coefficient by 10 μV/K or more up to 10¹⁹ per cm³ at 600 K and up to 10²⁰ at 900 K, and the second set's often at heavier doping and lower temperature too. Those values, of which some even have their sign reversed, hang on the gap, and on giving electrons and holes the same relaxation time. r²SCAN usually makes a gap too narrow.", "The bands have a gap of 0.52 eV, against a gap of 0.57 eV without spin–orbit coupling.", "Within 0.3 eV of their top, the valence bands have maxima at the zone-boundary point k = (0, 1, 0) (one valley), at the zone-boundary point k = (0, 1, 0) (one valley, 0.18 eV lower) and at Γ (one valley, 0.29 eV lower). Here k is in the reciprocal axes of the conventional cell. Valleys with a barrier of under 15 meV between them count as one. Where two bands cross, the interpolation can make the crossing look like a valley.", "The sums count the calculated bands' states within 1.2 eV of the band edges, with BoltzTraP2's limit on the Fermi function's argument (fd._FD_XMAX) set to 60. For the second set, our script finds the mean squared velocity at each energy in bins of 0.005 meV, on up to eight randomly shifted k-meshes.", "BoltzTraP2 interpolated the bands from 1,158 k-points that symmetry leaves distinct, and misses further points near the edges by about 1 meV. The crystal's lattice planes lie up to 9.6 Å apart, so each k-point near a band edge was put on a line of 16 across the zone, at right angles to those planes. As a check, the sums were repeated with lines of half as many, and with a Fourier series that is smoother from one line to the next, each time with other random shifts. That changes the given tables of Seebeck coefficients and conductivities by 1% or less, with a coefficient's size taken as at least 86 μV/K and at most 500.", "The values without an axis are for grains of all orientations side by side. It can conduct under 5% as well along b as it does at best, so the coefficient there is of little use, and a few carriers of the other sign can set it.", "The remaining notes are on the crystal's structure and ground state.", "The crystal lies 6 meV per atom above another structure of this formula, a measured one (COD 1538873) in space group P2_1/m.", "At its size, the gap in r²SCAN+rVV10 is typically 20 to 40% too narrow, by our tests, and can be under half the real one."]}, "run_times": {"this_property": ["r²SCAN single point, 2 runs (8 atoms): 6 s (48 k-points) and 10 s (192 k-points) on 4 vCPUs (AMD EPYC).", "r²SCAN single point with band energies, 3 runs (8 atoms, 120 k-points): from 12 s (bands at 26 k-points) to 22 s (bands at 127 k-points) on 4 vCPUs (AMD EPYC), summing to 47 s.", "r²SCAN+SOC single point with band energies, 3 runs (8 atoms, 96 k-points): from 15 s (bands at 49 k-points) to 43 s (bands at 256 k-points) on 16 vCPUs (AMD EPYC), summing to 92 s.", "r²SCAN+SOC single point with band energies, 4 runs (8 atoms, 96 k-points, bands at 193 k-points): 2.5 to 8.1 min each on 4 vCPUs (Intel Xeon), summing to 20 min.", "BoltzTraP2, band interpolation and Boltzmann transport, 3 runs (8 atoms, 10 bands): from 18 s to 29 s (both of those: 1,158 irreducible k-points) on 4 vCPUs (AMD EPYC), summing to 66 s.", "BoltzTraP2, band interpolation and search for valleys (8 atoms, 10 bands, 392 irreducible k-points): 4 s on 4 vCPUs (AMD EPYC).", "Together these used 1.9 vCPU-hours."]}}